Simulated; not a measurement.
{"material": "amorphous SiO₂/largely crystalline HfO₂ with an oxide layer of 75% Tb and 25% P", "family": "dipole layers between amorphous silica and largely crystalline hafnia", "design": {"dopant": "Tb", "codopant": "P", "share": 25}, "added_cations_1e14_per_cm2": {"P": 1.81, "Tb": 5.44}, "method": "Learned potentials made this structure. NEP89 quenched the two films, and PET-MAD relaxed them, and then, with every mass set to 25 u, melted the middle of the stack at 5000 K, held it at 3200 K for 4.5 ps, cooled it to 1400 K in 9 ps and then to 100 K, and relaxed it. r²SCAN in our DFT code at 500 eV (PAW, Γ point, dipole correction) then relaxed it for up to 12 steps, towards 0.12 eV/Å. Atoms tagged 0 stayed where the potentials put them, and those tagged 2 moved as one body. The undoped stacks' and crystalline oxides' values were calculated beforehand in our DFT code, with the same PAW files. A threshold shift is the vacuum step of a blank, which is the same stack with a layer of HfO₂, less this stack's. The learned potential is poor for open 4f shells, so it melted Y in place of Tb, and only the DFT relaxation tells the two apart. There Tb is trivalent, with its 4f electrons held in the core, so their levels are left out of the gap. In trials with P alone, no chain of bonds joined the silica to the hafnia in 3 of 16 cells. The shift of such a cell is that of two separate faces with the oxide between them, and not of a bonded gate stack.", "check_against_measurements": "This method missed its check: for six elements, differences between mean shifts were 0.32 V off, where 0.25 was allowed and predicting no change gives 0.44. That supports a large change's direction, and not its size. The other quantities are unchecked. No measured shift was compared for P. No measured shift was compared for Tb.", "limits": "There is no silicon channel, gate metal or fixed charge, and the layer was put at the interface by hand. The potentials have no explicit long-range electrostatics. PET-MAD's energies favour large dipoles more than r²SCAN's do, so it probably exaggerates differences between layers. The slab's free faces can set its gap. The melt's height is fixed by an assumed volume for each oxide, which the added thickness mostly repeats.", "note": "This is one small glass. Its step scatters from glass to glass by 0.6 to 1.2 V, depending on the layer, so only the mean of many is a prediction. A state's shares are as our DFT code divides it among the atoms, and another division would give other shares.", "caution": "Some of these results are doubtful; see the notes after them.", "zero_of_the_shifts": "The blank only adds HfO₂ to HfO₂, which should shift nothing, yet its vacuum step lies 0.26 ± 0.05 V from that of the stack with no layer, for an unknown cause. So the zero of these shifts is unsure by about that much, and those from the blank were mostly more negative than the measured ones.", "threshold_shift_of_all_cells_V": {"mean": -0.314, "standard_error": 0.079, "cells": 126, "mean_from_the_stack_with_no_layer": -0.048}, "r2SCAN": {"vacuum_step_hafnia_less_silica_eV": -2.516, "slab_gap_eV": 3.506, "highest_filled_state_shares": {"O": 0.96, "Si": 0.03, "Hf": 0.0, "Tb": 0.01, "P": 0.0}, "lowest_empty_state_shares": {"O": 0.41, "Si": 0.0, "Hf": 0.59, "Tb": 0.0, "P": 0.0}, "threshold_shift_V": 1.165, "largest_force_left_eV_per_angstrom": 0.113, "dopants": {"P": {"effective_coordination_number": 3.97, "oxygen_bond_angstrom": 1.546, "share_of_its_oxygens_on_Si": 0.0, "share_of_its_oxygens_on_Hf": 0.62}, "Tb": {"effective_coordination_number": 4.89, "oxygen_bond_angstrom": 2.264, "share_of_its_oxygens_on_Si": 0.48, "share_of_its_oxygens_on_Hf": 0.44}}, "Si_O_Si_bridges": 42, "oxygens_on_one_Si": 12, "O_O_bonds": 0}, "structure_from_the_learned_potentials": {"cell_angstrom": [10.5, 10.5, 29.0], "elements": "O O O O Si O O Si O Si O Si O O O O O Si Si O O Si Si Si O Si O O O Si O O O Si Si O O O Si O Si O O Si O Si O O Si O O O O O Si O O O O O O Si O Si Si O O O Si O O Si O O Hf O O O O O Hf O Hf Hf O O O Hf Hf O Hf Hf O O Hf Hf O O O O O O O O O Hf O O Hf Hf O O O O O O O Hf O O O Hf Hf Hf O Hf Hf O O O Hf O O O Hf O O O Hf O Hf O Hf O O O O O Tb O Tb P O O O O O Tb O Tb P O Tb O O Tb", "tags": "1110101011001110101010100111111101010000011100000000000110011100111100011122121222121121222221111111221212212122121121211121112222122112211121221111111111111111111111", "positions_angstrom": [[5.578, 8.784, 14.661], [7.628, 8.127, 9.572], [0.519, 1.354, 9.578], [5.884, 2.443, 5.347], [2.391, 3.031, 13.729], [0.564, 1.267, 5.262], [9.763, 5.019, 13.746], [8.22, 1.629, 8.147], [9.136, 6.102, 9.017], [3.408, 5.994, 10.008], [4.979, 0.571, 7.113], [3.121, 4.092, 7.53], [7.233, 8.845, 12.134], [0.853, 9.241, 9.753], [0.567, 0.312, 12.068], [8.508, 2.124, 5.108], [2.947, 8.549, 14.934], [9.2, 8.319, 5.724], [1.838, 8.361, 8.857], [8.0, 7.351, 5.118], [5.546, 0.488, 9.844], [5.835, 0.018, 8.366], [8.289, 8.633, 10.974], [1.862, 1.843, 8.624], [3.276, 1.653, 5.478], [4.547, 8.067, 8.699], [8.064, 2.271, 9.726], [3.376, 4.89, 8.872], [3.863, 6.199, 16.636], [4.139, 9.565, 14.451], [2.613, 4.245, 14.709], [2.076, 6.923, 9.69], [7.012, 6.582, 7.395], [9.133, 5.802, 10.594], [3.934, 6.487, 6.017], [3.307, 9.072, 9.001], [9.583, 1.3, 7.344], [5.411, 6.386, 5.323], [4.66, 1.943, 6.297], [0.157, 7.94, 5.075], [6.974, 6.236, 5.794], [9.129, 9.985, 10.627], [3.006, 1.896, 9.736], [10.073, 4.06, 12.535], [1.915, 0.639, 7.533], [9.534, 1.0, 5.74], [1.792, 3.168, 7.662], [2.84, 7.321, 5.158], [8.152, 7.243, 8.356], [7.395, 0.229, 7.959], [2.162, 9.77, 5.272], [4.149, 7.168, 7.459], [7.429, 4.682, 5.476], [3.195, 5.057, 6.242], [1.643, 8.293, 5.655], [5.983, 3.143, 11.456], [4.688, 7.031, 9.951], [9.048, 9.944, 5.473], [7.467, 2.858, 7.389], [9.083, 7.209, 11.431], [5.568, 5.24, 13.149], [7.648, 3.242, 10.986], [4.41, 3.12, 7.386], [1.981, 0.748, 5.887], [4.825, 4.231, 12.192], [3.719, 5.095, 11.33], [5.767, 8.919, 8.211], [3.755, 2.989, 12.749], [7.337, 3.072, 5.781], [9.196, 7.953, 7.327], [1.437, 8.235, 7.252], [0.186, 0.036, 10.516], [1.453, 2.305, 17.479], [2.122, 7.382, 18.692], [2.259, 0.556, 23.497], [0.506, 6.954, 23.921], [7.605, 4.387, 15.863], [2.262, 9.803, 21.913], [7.201, 6.315, 19.801], [5.76, 9.81, 21.909], [9.258, 0.557, 23.495], [5.759, 7.283, 22.11], [9.61, 10.325, 19.85], [5.759, 0.56, 23.494], [1.228, 5.808, 16.419], [7.558, 6.899, 15.133], [5.759, 2.033, 22.104], [9.025, 7.054, 19.411], [7.51, 8.397, 22.393], [7.51, 4.514, 23.866], [5.759, 5.809, 23.498], [0.511, 3.142, 22.395], [4.01, 4.514, 23.87], [6.07, 8.371, 17.741], [5.213, 2.32, 18.303], [2.807, 4.52, 16.665], [5.724, 4.323, 18.096], [3.916, 2.668, 16.863], [8.898, 1.526, 19.424], [0.352, 8.494, 20.247], [0.509, 4.512, 23.866], [9.26, 7.278, 22.1], [0.527, 3.095, 20.328], [7.512, 6.957, 23.92], [7.852, 8.861, 20.119], [7.51, 3.146, 22.392], [2.259, 7.275, 22.107], [6.035, 0.419, 18.558], [4.008, 8.395, 22.397], [9.195, 3.499, 19.55], [7.51, 9.764, 23.868], [0.508, 9.762, 23.864], [7.336, 3.507, 20.274], [2.259, 2.025, 22.105], [4.212, 2.973, 20.033], [4.05, 8.822, 20.196], [4.007, 6.955, 23.925], [5.911, 9.236, 19.512], [9.26, 2.028, 22.105], [0.101, 8.135, 16.032], [4.023, 5.977, 20.203], [2.057, 5.834, 19.95], [4.009, 3.146, 22.395], [2.24, 9.377, 19.446], [10.343, 5.612, 19.684], [2.136, 2.339, 19.334], [2.259, 5.806, 23.498], [5.759, 4.561, 21.911], [4.009, 1.705, 23.921], [4.011, 9.764, 23.87], [2.531, 0.873, 16.587], [7.508, 1.707, 23.919], [9.257, 9.806, 21.91], [1.01, 0.512, 19.746], [5.725, 5.021, 19.96], [9.26, 4.555, 21.909], [0.509, 1.704, 23.924], [2.342, 4.381, 18.7], [2.254, 7.574, 16.551], [3.372, 0.828, 18.643], [9.259, 5.808, 23.492], [9.034, 3.48, 17.56], [0.51, 8.392, 22.392], [2.262, 4.554, 21.914], [8.6, 6.626, 17.596], [8.828, 2.956, 12.179], [0.908, 3.113, 12.916], [2.239, 9.486, 17.419], [6.512, 7.246, 13.36], [6.972, 2.071, 16.819], [10.436, 1.16, 13.928], [9.959, 9.5, 16.399], [7.787, 4.864, 10.806], [0.451, 0.104, 15.915], [4.001, 10.25, 13.015], [4.335, 0.173, 15.718], [10.354, 4.879, 11.151], [6.453, 6.232, 16.863], [2.085, 1.656, 14.568], [4.207, 1.105, 11.289], [8.124, 3.024, 16.347], [8.985, 2.313, 15.302], [6.474, 10.068, 16.343], [8.637, 9.767, 15.679], [9.693, 9.5, 17.935], [9.516, 5.975, 15.647]]}, "structure_after_r2SCAN": {"cell_angstrom": [10.5, 10.5, 29.0], "elements": "O O O O Si O O Si O Si O Si O O O O O Si Si O O Si Si Si O Si O O O Si O O O Si Si O O O Si O Si O O Si O Si O O Si O O O O O Si O O O O O O Si O Si Si O O O Si O O Si O O Hf O O O O O Hf O Hf Hf O O O Hf Hf O Hf Hf O O Hf Hf O O O O O O O O O Hf O O Hf Hf O O O O O O O Hf O O O Hf Hf Hf O Hf Hf O O O Hf O O O Hf O O O Hf O Hf O Hf O O O O O Tb O Tb P O O O O O Tb O Tb P O Tb O O Tb", "tags": "1110101011001110101010100111111101010000011100000000000110011100111100011122121222121121222221111111221212212122121121211121112222122112211121221111111111111111111111", "positions_angstrom": [[5.577, 8.391, 14.499], [7.639, 8.177, 9.535], [0.518, 1.361, 9.551], [5.884, 2.443, 5.347], [2.396, 2.941, 13.473], [0.564, 1.267, 5.262], [9.893, 4.876, 13.65], [8.22, 1.629, 8.147], [9.123, 6.121, 9.035], [3.422, 5.978, 10.008], [4.979, 0.571, 7.113], [3.121, 4.092, 7.53], [7.178, 9.013, 12.042], [0.798, 9.192, 9.668], [0.729, 0.199, 11.95], [8.508, 2.124, 5.108], [2.916, 8.37, 14.656], [9.2, 8.319, 5.724], [1.846, 8.329, 8.841], [8.0, 7.351, 5.118], [5.598, 0.507, 9.84], [5.835, 0.018, 8.366], [8.254, 8.736, 10.925], [1.862, 1.843, 8.624], [3.276, 1.653, 5.478], [4.546, 8.06, 8.702], [8.092, 2.282, 9.697], [3.392, 4.882, 8.87], [3.859, 6.114, 16.309], [4.192, 9.252, 14.199], [2.565, 4.2, 14.398], [2.09, 6.905, 9.693], [7.012, 6.582, 7.395], [9.106, 5.825, 10.601], [3.934, 6.487, 6.017], [3.304, 9.059, 9.034], [9.583, 1.3, 7.344], [5.411, 6.386, 5.323], [4.66, 1.943, 6.297], [0.157, 7.94, 5.075], [6.974, 6.236, 5.794], [9.153, 10.04, 10.608], [3.01, 1.89, 9.716], [10.135, 3.987, 12.389], [1.915, 0.639, 7.533], [9.534, 1.0, 5.74], [1.792, 3.168, 7.662], [2.84, 7.321, 5.158], [8.152, 7.243, 8.356], [7.395, 0.229, 7.959], [2.162, 9.77, 5.272], [4.149, 7.168, 7.459], [7.429, 4.682, 5.476], [3.195, 5.057, 6.242], [1.643, 8.293, 5.655], [6.028, 3.136, 11.397], [4.707, 7.014, 9.947], [9.048, 9.944, 5.473], [7.467, 2.858, 7.389], [8.913, 7.22, 11.465], [5.574, 5.146, 13.142], [7.657, 3.232, 10.946], [4.41, 3.12, 7.386], [1.981, 0.748, 5.887], [4.856, 4.163, 12.131], [3.742, 5.072, 11.322], [5.754, 8.923, 8.22], [3.811, 2.879, 12.594], [7.337, 3.072, 5.781], [9.196, 7.953, 7.327], [1.437, 8.235, 7.252], [0.227, 0.011, 10.433], [1.568, 2.269, 17.085], [2.16, 7.333, 18.402], [2.298, 0.528, 23.074], [0.546, 6.927, 23.498], [7.526, 4.339, 15.453], [2.302, 9.775, 21.49], [7.347, 6.274, 19.724], [5.799, 9.782, 21.487], [9.297, 0.529, 23.072], [5.799, 7.255, 21.687], [9.621, 10.347, 19.428], [5.798, 0.532, 23.071], [1.251, 5.693, 16.203], [7.74, 6.877, 14.753], [5.798, 2.005, 21.681], [9.025, 7.055, 19.056], [7.55, 8.369, 21.97], [7.549, 4.486, 23.444], [5.798, 5.781, 23.075], [0.55, 3.114, 21.972], [4.05, 4.486, 23.447], [6.071, 8.289, 17.406], [5.306, 2.306, 17.938], [2.837, 4.41, 16.341], [5.75, 4.343, 17.71], [4.024, 2.579, 16.477], [9.005, 1.568, 18.953], [0.36, 8.496, 19.839], [0.549, 4.484, 23.444], [9.299, 7.25, 21.678], [0.573, 3.094, 19.917], [7.552, 6.929, 23.497], [7.866, 8.87, 19.715], [7.549, 3.119, 21.97], [2.299, 7.247, 21.684], [6.092, 0.362, 18.144], [4.047, 8.367, 21.974], [9.252, 3.556, 19.138], [7.549, 9.737, 23.445], [0.547, 9.734, 23.441], [7.374, 3.46, 19.836], [2.299, 1.998, 21.683], [4.266, 2.932, 19.675], [4.081, 8.779, 19.82], [4.046, 6.927, 23.502], [5.925, 9.22, 19.134], [9.3, 2.001, 21.683], [0.112, 8.039, 15.788], [4.081, 5.938, 19.825], [2.121, 5.749, 19.596], [4.048, 3.118, 21.972], [2.267, 9.327, 19.097], [10.363, 5.586, 19.219], [2.195, 2.278, 18.961], [2.298, 5.778, 23.076], [5.798, 4.533, 21.489], [4.048, 1.678, 23.498], [4.05, 9.736, 23.447], [2.642, 0.773, 16.242], [7.548, 1.679, 23.496], [9.296, 9.778, 21.487], [1.033, 0.483, 19.339], [5.819, 5.046, 19.562], [9.3, 4.527, 21.486], [0.548, 1.676, 23.502], [2.423, 4.301, 18.366], [2.245, 7.46, 16.285], [3.44, 0.778, 18.294], [9.298, 5.78, 23.07], [9.074, 3.612, 17.122], [0.55, 8.364, 21.969], [2.301, 4.526, 21.491], [8.396, 6.562, 17.323], [8.876, 2.912, 12.073], [0.954, 2.998, 12.632], [2.31, 9.409, 17.095], [6.71, 7.099, 12.965], [7.023, 2.078, 16.551], [10.412, 1.063, 13.72], [9.996, 9.434, 16.043], [7.776, 4.88, 10.848], [0.538, 0.016, 15.65], [4.102, 9.878, 12.749], [4.42, -0.039, 15.373], [10.361, 4.915, 11.069], [6.306, 6.234, 16.255], [2.135, 1.558, 14.292], [4.153, 0.938, 11.232], [8.11, 3.037, 15.989], [8.958, 2.266, 14.992], [6.562, 9.932, 15.99], [8.761, 9.752, 15.196], [9.582, 9.469, 17.545], [9.536, 5.824, 15.528]]}, "notes_on_the_results": {"known_limit": "Where our DFT code holds a lanthanide's 4f shell in the core, it uses pslibrary's PAW files with an added f projector. That projector was set by agreement with VASP, so a repeat in VASP isn't wholly independent. "}, "run_times": ["melt and quench of 2 cells with the learned potential PET-MAD, 64 runs (166 atoms): 2,420 to 5,360 s each on 4 vCPUs (AMD EPYC, Intel Xeon).", "r²SCAN relaxation in our DFT code, 128 runs (166 atoms): 146 to 1,028 s each on 16 vCPUs (AMD EPYC, Intel Xeon).", "HSE06 single point in our DFT code, 4 runs (166 atoms): 544 to 955 s each on 16 vCPUs (AMD EPYC, Intel Xeon)."]}